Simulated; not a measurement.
{"formula": "LiTlCeBr6", "space_group": "P-31c", "property": "spin–orbit splittings at the band edges", "method": {"name": "r²SCAN with spin–orbit coupling", "program": "dft", "known_error": "In our tests on 11 semiconductors with no atom heavier than tellurium, r²SCAN's split-off energies were typically 5% under the measured ones (in Carrier and Wei, arXiv:cond-mat/0403409), while its gaps are usually too narrow, and its spin splittings have had only one test against measurement (Sakano et al., arXiv:1205.3005)."}, "notes": ["The bands, and so the gap, were made self-consistent with spin–orbit coupling, with no atom moved.", "The crystal has an inversion, which with time reversal keeps every level twofold, so no band's spins are split.", "The remaining notes are on the crystal's structure and ground state.", "r²SCAN leaves the 4f electron of trivalent Ce at the Fermi level, which can make an insulator a metal. A partly filled 4f shell has several states in r²SCAN, and a calculation can end in one that is up to 0.1 eV per atom above the lowest.", "Without spin–orbit coupling, the gap in r²SCAN+rVV10 of a halide of Tl or Pb is typically about 10% too narrow."], "caution": "The crystal's structure or ground state is in some doubt; see the notes after the results.", "structure": {"cell": {"a": 7.121, "c": 13.787}, "sites": [["Li", "2c", "1/3", "2/3", 0.25], ["Tl", "2b", 0, 0, 0], ["Ce", "2d", "2/3", "1/3", 0.25], ["Br", "12i", 0.0056, 0.3734, 0.134]], "relaxed_in": "r²SCAN+rVV10", "starting_structure": "a calculated one from the Alexandria database"}, "values": {"r²SCAN_gap_without_the_coupling_eV": 0.71, "r²SCAN_gap_with_the_coupling_eV": 0.64, "valence_top_at": "Γ", "conduction_bottom_at": "Γ", "valence_spin_splitting_meV": 0, "valence_spin_splitting_coefficient_α_eV_Å": 0, "conduction_spin_splitting_meV": 0, "conduction_spin_splitting_coefficient_α_eV_Å": 0}, "ground_state": {"method": "r²SCAN+rVV10", "program": "dft", "energy_above_hull_meV_per_atom": 34, "magnetic_order": "none"}, "notes_on_the_results": {"notes": ["Without the coupling, neither edge is a threefold level that lies clear of the other bands, so no split-off energy is given.", "The remaining notes are on the crystal's structure and ground state.", "Its Ce comes out tetravalent, with no moment, which is doubtful in a compound without N, O, F or Cl: in our tests Ce was trivalent in all 30 such compounds that had a gap and a measured structure, though most of their formulas ask for that. So the real crystal, if it exists, may have moments on Ce, and then a narrower gap or none, whatever the method's usual error."]}, "run_times": {"this_property": ["r²SCAN single point, 2 runs (18 atoms): 10 s (32 k-points) and 13 s (75 k-points) on 4 vCPUs (AMD EPYC).", "r²SCAN single point with band energies (18 atoms, 48 k-points, bands at 35 k-points): 7 s on 16 vCPUs (AMD EPYC).", "r²SCAN single point with band energies (18 atoms, 48 k-points, bands at 9 k-points): 12 s on 4 vCPUs (AMD EPYC).", "r²SCAN+SOC single point with band energies (18 atoms, 32 k-points, with a search for the band edges over many further k-points): 30 s on 16 vCPUs (Intel Xeon).", "Together these used 12 vCPU-minutes."]}}